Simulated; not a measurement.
{"material": "Fd-3m HfW₂(100) on I4₁/amd YSi₂(001)", "family": "joints between two conductors", "design": {"substrate": "YSi2", "film": "HfW2", "fit": 1}, "method": "One abrupt interface between two stoichiometric slabs in vacuum, at 0 K, with the film strained to the substrate. Indices are on the axes of each space group's standard setting. Each crystal was relaxed beforehand in r²SCAN+rVV10 in VASP. The learned potential PET-MAD ranked its faces and endings, and with D3 chose the arrangement, and but for magnetic metals and some other magnets set the film's thinning and inner displacements and each slab's far face, which DFT holds as they are. r²SCAN+rVV10 in our DFT code (PAW, 480 eV, dipole correction) relaxed up to 6 Å on each side of the interface, and the same atoms of each slab alone, for up to three pairs of endings. The values are those of the pair with the highest work of separation less the cost of its two cuts, which is the potential's less what the bare slabs gain in DFT.", "check_against_measurements": {"summary": "The works were compared with published values for 30 pairs. The 6 pairs of solid elements, whose values rest on estimated surface energies, were 0.27 J/m² off (root mean square), but the 24 of a metal on a carbide, nitride or boride, mostly measured as liquid drops and then raised by 28% (the median by which the solid metals' calculated surface energies exceed their liquids' measured surface tensions), were 1.3 J/m² too high on average, and their differences hardly beat predicting none (1.15 against 1.26 J/m²). The work functions of 41 faces, nearly all of elements, were 0.31 eV off, and 0.11 eV too low on average. Works between other compounds, and the distance, are unchecked. About a fifth of the library was added after this comparison: most of its magnets, ordered alloys and semimetals, every crystal of over 24 atoms, and those with Pr, Nd or a noble gas.", "properties": {"work of separation": {"bar": "missed, with an error in a change of 1.18 J/m², against a bar of 0.45 and 1.44 for predicting no change", "least_change_taken_as_resolved": "1.45 J/m²"}, "contact potential": {"bar": "missed, with an error in a change of 0.41 eV, against a bar of 0.30 and 0.82 for predicting no change", "least_change_taken_as_resolved": "0.45 eV"}}}, "warnings": ["Nothing tests how far the two crystals would react in time, or whether this interface could be grown. Other faces, endings or oxygen contents can give very different values."], "caution": "Some of these results are doubtful; see the notes after them.", "substrate": {"formula": "YSi2", "space_group": "I4_1/amd", "lattice_lengths_A": [3.953, 3.953, 14.593], "face": "(001)", "cells_in_the_ending": 1, "outer_planes_before_relaxing": "Si, Y at 1.2 Å, Si at 2.4 Å", "on_the_relaxed_bare_face": "each element's outermost atom lies at a depth of 0.0 Å for Si and 1.1 Å for Y", "bare_work_function_eV": 4.53}, "film": {"formula": "HfW2", "space_group": "Fd-3m", "lattice_lengths_A": [7.558, 7.558, 7.558], "face": "(100)", "cells_in_the_ending": 1, "outer_planes_before_relaxing": "W₂, Hf at 0.9 Å, W₂ at 1.9 Å, Hf at 2.8 Å", "on_the_relaxed_bare_face": "each element's outermost atom lies at a depth of 0.0 Å for W and 0.8 Å for Hf", "note": "The lattice lengths are the unstrained crystal's, and the bare levels the strained film's.", "bare_work_function_eV": 4.16}, "fit": "1 cell of HfW₂(100) on 2 of YSi₂(001), with [01-1] along [1-10], in 31.2 Å² and 45 atoms; the film is strained by +4.6% and +4.6% in the plane and −4.0% along its normal", "values": {"work_of_separation_J_per_m2": 5.09, "shortest_distance_across_A": 2.41, "contact_potential_eV": -0.37}, "standard_errors": {}, "definitions": {"work_of_separation_J_per_m2": "The energy to part the interface into two relaxed slabs, with the film still strained.", "shortest_distance_across_A": "The shortest distance between an atom of the substrate and one of the film.", "contact_potential_eV": "The film's work function less the substrate's, on the bare faces that join."}, "search": ["the learned potential PET-MAD, with D3's dispersion, relaxed 32 placings of 2 pairs of endings, and has a work of separation of 4.76 J/m² for this one", "YSi₂ ends, before relaxing and in one cell of its face, in Si, Y at 1.2 Å, Si at 2.4 Å", "HfW₂ ends, before relaxing and in one cell of its face, in W₂, Hf at 0.9 Å, W₂ at 1.9 Å, Hf at 2.8 Å"], "other_endings": ["in the same DFT with HfW₂ ending in Hf, W₂ at 0.9 Å, Hf at 1.9 Å, W₂ at 2.8 Å, which ranks 0.92 J/m² behind: contact potential −0.80 eV and work of separation 4.19 J/m², with a bare work function of 3.73 eV for HfW₂ and Hf–Si nearest across (its joined cell's furthest atom, of Y, moved 0.39 Å)"], "bonding": "shortest distance across 2.41 Å (W–Si, the film's atom first); contacts within 1.17 times their covalent radii and 0.7 Å of both atoms' shortest: W–Si 25.6 per nm² at 2.41–2.73 Å, Hf–Si 9.6 per nm² at 2.84–3.06 Å", "structure": {"cell_A": [[3.953, 3.953, 0.0], [-3.953, 3.953, 0.0], [0.0, 0.0, 40.32]], "symbols": "Si Y Si Si Y Si Si Y Si Si Y Si Si Y Si Si Y Si Si Y Si Si Y Si Hf W W Hf W W Hf W W Hf W W Hf W W Hf W W Hf W W", "substrate_atoms": 24, "positions_from_the_learned_potential_A": [[-1.97, 3.95, 7.25], [0.0, 1.97, 8.34], [-1.97, 3.95, 9.54], [-1.97, 5.93, 10.79], [-0.0, 7.9, 11.98], [1.98, 1.98, 13.09], [0.0, 1.98, 14.35], [-1.94, 3.95, 15.38], [0.01, 1.72, 16.69], [0.1, 7.8, 19.53], [1.96, 2.0, 18.84], [2.96, 4.76, 21.35], [1.98, 3.95, 7.25], [0.0, 5.93, 8.34], [1.98, 3.95, 9.54], [-1.97, 1.97, 10.79], [-0.0, 3.95, 11.98], [-1.98, 1.98, 13.09], [0.0, 5.93, 14.35], [1.93, 3.95, 15.4], [0.0, 6.21, 16.7], [-0.01, 3.96, 17.64], [2.0, 5.87, 18.8], [-0.08, 3.97, 20.03], [0.86, 6.96, 33.07], [1.82, 3.96, 32.35], [-0.09, 2.05, 32.35], [-1.11, 4.98, 31.53], [1.86, 5.97, 30.65], [3.83, 3.99, 30.64], [0.87, 3.0, 29.74], [-2.1, 3.99, 28.83], [-0.12, 5.97, 28.83], [2.84, 4.98, 27.92], [1.85, 2.02, 27.01], [-0.12, 3.99, 27.01], [0.88, 6.95, 26.1], [1.84, 3.99, 25.19], [-0.12, 2.02, 25.19], [-1.1, 4.97, 24.26], [1.85, 5.97, 23.33], [3.86, 3.97, 23.48], [0.88, 2.95, 22.44], [-2.15, 4.07, 21.5], [-0.17, 6.03, 21.5]], "relaxed_positions_A": [[-1.97, 3.95, 7.25], [0.0, 1.97, 8.34], [-1.97, 3.95, 9.54], [-1.97, 5.93, 10.79], [0.0, 7.9, 11.98], [1.98, 1.98, 13.09], [0.0, 1.98, 14.35], [-1.93, 3.95, 15.36], [0.02, 1.67, 16.7], [-0.03, 7.91, 19.93], [2.0, 1.94, 18.9], [2.58, 5.24, 21.37], [1.98, 3.95, 7.25], [0.0, 5.93, 8.34], [1.98, 3.95, 9.54], [-1.97, 1.97, 10.79], [0.0, 3.95, 11.98], [-1.98, 1.98, 13.09], [0.0, 5.93, 14.35], [1.92, 3.96, 15.38], [-0.03, 6.21, 16.67], [0.01, 3.94, 17.63], [1.94, 5.96, 18.73], [-0.01, 3.91, 20.03], [0.91, 6.92, 33.11], [1.87, 3.92, 32.39], [-0.04, 2.01, 32.39], [-1.06, 4.94, 31.57], [1.91, 5.93, 30.69], [3.88, 3.96, 30.68], [0.92, 2.97, 29.78], [-2.05, 3.96, 28.87], [-0.07, 5.93, 28.87], [2.89, 4.94, 27.96], [1.9, 1.98, 27.05], [-0.07, 3.96, 27.05], [0.9, 6.94, 26.16], [1.91, 3.94, 25.24], [-0.06, 1.98, 25.23], [-1.06, 4.95, 24.32], [1.85, 5.99, 23.55], [3.86, 3.98, 23.38], [0.93, 2.96, 22.53], [-1.99, 3.94, 21.58], [-0.05, 5.89, 21.58]], "largest_force_eV_per_A": 0.049}, "notes_on_the_results": {"warnings": ["The joined cell has rearranged, moving an atom of Si in YSi₂ by 2.1 Å, and another search could end elsewhere.", "The crystals have begun to react or mix, and the values include that. These atoms have lost at least half of their shortest bonds to their own crystal, and are bonded to the other: 1 Si of YSi₂ (from Si to W)."]}, "run_times": ["structure search with the learned potential PET-MAD and D3 (45 atoms): 146 s on 16 vCPUs (AMD EPYC).", "r²SCAN+rVV10 relaxation of a slab in our DFT code, 5 runs (21 to 45 atoms): 27 to 314 s each on 16 vCPUs (Intel Xeon).", "r²SCAN+rVV10 single point of a slab in our DFT code, 5 runs (21 to 45 atoms): 22 to 81 s each on 16 vCPUs (Intel Xeon)."]}